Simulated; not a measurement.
{"subject": "A step of wet etching: the Si–N bond of Si(CH₃)(NH₂)₂–NHSiH₃, attacked in water by HF, with 3 further water molecules", "context": "The cluster is a free molecule that stands for one site of SiCN, with no lattice to hold it. The etchant is met in dilute HF. Clusters and etchants are crossed systematically, so this needn't be a workable etch, and one step's rate isn't a film's etch rate.", "cluster_smiles": "C[Si:1](N)(N)[NH:2][SiH3]", "etchant_smiles": "[FH:3]", "numbered_atoms": "1 is the centre, 2 leaves it, and 3 or an atom like it attacks. Protons on N, O, S and halogens are free to move, so the names are of the starting forms.", "total_charge": 0, "method": {"search": "A learned potential (OrbMol-v2), with a correction for the solvent that we fitted to DFT, searched at random for the complexes, intermediates and saddles, with protons passing directly or by way of the other molecules. It kept only paths on which the named etchant breaks the named bond, though a water may bind the centre too, and which leave the cluster's other bonds whole. So an attack by another of the molecules, on another bond or on a capping group may be faster. Most of that search ran on a quicker network that we taught to copy the potential, which then refined the lowest. All structures are closed shells, so no path by way of radicals, or of the solid's own electrons and holes, was searched.", "structures_and_vibrations": "B3LYP-D4 in PySCF, in a C-PCM continuum of water with SMD's radii (but at least 2 Å for metals), then converged the lowest candidates, followed each saddle downhill to both its ends by relaxations in short steps, and gave the vibrations, by differences of its forces. Its basis is def2-SVP on H to F, and def2-TZVP on heavier atoms without the main groups' f functions, with diffuse functions on N, chalcogens and halogens. Every structure, vibration and energy here is from DFT or beyond. ", "energies": "Final energies are single points by PySCF, in the def2-TZVPD basis with density fitting, in SMD's continuum of water at 25 °C, with SMD18's radii for Br and I and at least 2 Å for each metal. Elements past Kr have def2's scalar-relativistic core potentials, and there is no other relativity, no spin–orbit coupling and no counterpoise correction. The second continuum is C-PCM, with 1.2 times the van der Waals radii (1.32 Å for H, and at least 2.4 Å for metals) and no surface tensions. The values in a vacuum are on the same structures. There most ions with two or more negative charges don't bind their last electrons, which only the basis holds in. CCSD(T) is a composite estimate of its basis limit in a vacuum, with ωB97M-V's solvation energy added: Hartree–Fock in quadruple zeta, MP2's correlation extrapolated from triple and quadruple zeta (both by PySCF), and Psi4's DLPNO-CCSD(T) less its local MP2 in triple zeta, with its normal cut-offs, but for a tight one on pairs and looser ones on triples. The bases are jun-cc-pV(n+d)Z for H, B to F and Al to Cl, cc-pwCVnZ for the d block, and aug-cc-pwCVnZ less its highest diffuse shell for the heavier p block, with core potentials from Cu on. The d block's outer cores and the heavier p block's d shells are correlated, and other cores are frozen. On 14 small reactions of ours, the local approximation was 0.014 eV (0.6% of their mean size) from canonical CCSD(T) on average, and at most 0.04 eV (3%), and bound every complex a little too weakly.", "charges_and_bond_orders": "Charges, Wiberg's bond orders (both in intrinsic atomic orbitals) and frontier levels are ωB97M-V's in SMD. Atoms are numbered by their lines in that point's own structure, and angles are in degrees.", "free_energies": "A free energy adds to each method's energy the zero-point and thermal terms of a rigid rotor and harmonic oscillator, with Grimme's free-rotor entropy for soft modes, at 1 mol/L. Each state is the lowest arrangement that was found for it, with no symmetry number or entropy of conformers, so values are for one bond. Changes of conformer and of hydrogen bonds, the moves of protons away from an intermediate's centre or within the reactants' and products' complexes, and a metal's uptake of water are all taken to be fast.", "barriers_and_rates": "The barrier is the largest rise in free energy along the path, from the separate reactants, their complex, or any intermediate that is reached before that rise's top. B3LYP-D4, with estimated thermal terms, judges which minima off the path are so reached. But where such a minimum seemed deep enough to raise the barrier, and its way in lay within about 30 kJ/mol of that top, ωB97M-V at 25 °C settles it for all methods. Every method's barrier is along the path that is lowest by ωB97M-V, which needn't be its own lowest. Rates are Eyring's, with no tunnelling or recrossing. The continuum is that of pure water at 25 °C at every temperature, which is a rough stand-in for a hot or concentrated bath, and its own entropy is counted in the energy. Bringing molecules together costs a gas's entropy here, so a barrier from the separate reactants probably grows too fast with temperature, by roughly 15 kJ/mol in 100 K, and these rates give no reliable activation energy."}, "known_errors": "These calculations missed their check against measurements, in every method. On 31 measured rates of molecules in water, ωB97M-V's barriers are 13 kJ/mol (17%) off on average, which is over a hundredfold in rate. It orders 49 of 53 clearly different pairs of molecules' rates rightly, but its differences are about as far off as the measured ones are large. Against 19 etch rates of Si, Ge and their compounds, each taken as one site's barrier, it's 27 kJ/mol (30%) off, and orders only 16 of 21 clear pairs rightly, so it doesn't predict selectivities. Its 22 activation energies are 30 kJ/mol (51%) too low on average. No molecule tested an oxidation, fluoride's attack on Si, or any bond of Si or Ge but Si–O, and nothing tested HfO₂, ZrO₂, a low-k film or any III–V compound but AlN. For Si–N bonds, ωB97M-V's barriers are 38 kJ/mol (40%) too low on average against six etch rates of silicon nitride, and they wrongly make it faster than silica in dilute HF. In our own tests, three new searches in place of the one, with an earlier and less thorough way of following them up, moved 102 barriers by 4 kJ/mol (6%) on average, 13 of them by over 10, and by at most 26. Converging and vibrating the structures again in a triple-zeta basis on every atom moved 21 smaller cases' barriers by 1.2 kJ/mol (1.4%) on average, and by at most 4. The forces leave out the grid's response. Adding it, on a finer grid, moved 34 structures' free energies by 0.3 kJ/mol on average (0.4% of a typical barrier), and by at most 3.", "separate_reactants": {"about": "The zero of every level is the cluster alone at 1 mol/L, and the etchant together with its waters at 1 mol/L, each in the continuum.", "cluster": {"centre": "Si2", "centre's_charge": 1.68, "centre's_neighbours": [{"atoms": "Si2–N5", "group": "NH(Si), which leaves", "length_ang": 1.739, "bond_order": 0.75, "charge": -1.2, "hydrogen_bonds_accepted": 0}, {"atoms": "Si2–C1", "group": "CH₃", "length_ang": 1.864, "bond_order": 0.79, "charge": -0.93, "angle_from_the_leaving_atom": 107}, {"atoms": "Si2–N3", "group": "NH₂", "length_ang": 1.724, "bond_order": 0.81, "charge": -1.04, "hydrogen_bonds_accepted": 0, "angle_from_the_leaving_atom": 103}, {"atoms": "Si2–N4", "group": "NH₂", "length_ang": 1.727, "bond_order": 0.82, "charge": -1.05, "hydrogen_bonds_accepted": 0, "angle_from_the_leaving_atom": 118}], "highest_filled_eV": -9.227, "lowest_empty_eV": 0.889}, "etchant_with_its_waters": {"molecules": "HF + 3 H₂O", "highest_filled_eV": -11.694}}, "mechanism": "associative: the centre takes a new group, and the bond breaks afterwards", "lowest_path_found": [{"point": "the reactants' complex", "molecules": "Si₂CH₁₂N₃⁺ + F⁻ + 3 H₂O", "free_energy_at_25_C_kJ_per_mol": {"ωB97M-V": 0.0, "PBE0-D3(BJ)": -6.1, "r²SCAN-D4": -5.6, "LC-ωPBE-D3(BJ)": -5.9, "ωB97M-V in C-PCM": 10.6}, "energy_without_thermal_terms_by_ωB97M-V_kJ_per_mol": -63.8, "centre": "Si2", "centre's_charge": 1.7, "centre's_neighbours": [{"atoms": "Si2–N5", "group": "NH(Si), which leaves", "length_ang": 1.704, "bond_order": 0.85, "charge": -1.18, "hydrogen_bonds_accepted": 0}, {"atoms": "Si2–C1", "group": "CH₃", "length_ang": 1.845, "bond_order": 0.84, "charge": -0.92, "angle_from_the_leaving_atom": 113}, {"atoms": "Si2–N3", "group": "NH₃", "length_ang": 1.833, "bond_order": 0.58, "charge": -0.81, "hydrogen_bonds_accepted": 0, "angle_from_the_leaving_atom": 108}, {"atoms": "Si2–N4", "group": "NH₂", "length_ang": 1.72, "bond_order": 0.83, "charge": -1.01, "hydrogen_bonds_accepted": 1, "angle_from_the_leaving_atom": 109}]}, {"point": "saddle 1", "what": "Between the two ends of its descents, Si2–O9 forms.", "unstable_mode_per_cm": "92i", "that_mode_mostly_changes": ["Si2–O9"], "free_energy_at_25_C_kJ_per_mol": {"ωB97M-V": 23.8, "PBE0-D3(BJ)": 26.1, "r²SCAN-D4": 22.7, "LC-ωPBE-D3(BJ)": 20.5, "ωB97M-V in C-PCM": 39.0}, "energy_without_thermal_terms_by_ωB97M-V_kJ_per_mol": -41.4, "centre": "Si2", "centre's_charge": 1.67, "centre's_neighbours": [{"atoms": "Si2–N5", "group": "NH(Si), which leaves", "length_ang": 1.716, "bond_order": 0.8, "charge": -1.18, "hydrogen_bonds_accepted": 0}, {"atoms": "Si2–C1", "group": "CH₃", "length_ang": 1.856, "bond_order": 0.84, "charge": -0.91, "angle_from_the_leaving_atom": 115}, {"atoms": "Si2–N3", "group": "NH₃", "length_ang": 1.924, "bond_order": 0.49, "charge": -0.77, "hydrogen_bonds_accepted": 0, "angle_from_the_leaving_atom": 99}, {"atoms": "Si2–N4", "group": "NH₂", "length_ang": 1.719, "bond_order": 0.85, "charge": -1.0, "hydrogen_bonds_accepted": 1, "angle_from_the_leaving_atom": 116}, {"atoms": "Si2–O9", "group": "OH₂", "length_ang": 2.416, "bond_order": 0.17, "charge": -0.78, "hydrogen_bonds_accepted": 0, "angle_from_the_leaving_atom": 88}]}, {"point": "intermediate 1", "what": "an adduct", "molecules": "Si₂CH₁₃N₃O + HF + 2 H₂O", "free_energy_at_25_C_kJ_per_mol": {"ωB97M-V": -2.3, "PBE0-D3(BJ)": -1.8, "r²SCAN-D4": -7.6, "LC-ωPBE-D3(BJ)": -6.0, "ωB97M-V in C-PCM": 6.0}, "energy_without_thermal_terms_by_ωB97M-V_kJ_per_mol": -64.2, "centre": "Si2", "centre's_charge": 1.65, "centre's_neighbours": [{"atoms": "Si2–N5", "group": "NH(Si), which leaves", "length_ang": 1.744, "bond_order": 0.76, "charge": -1.17, "hydrogen_bonds_accepted": 0}, {"atoms": "Si2–C1", "group": "CH₃", "length_ang": 1.877, "bond_order": 0.79, "charge": -0.91, "angle_from_the_leaving_atom": 118}, {"atoms": "Si2–N3", "group": "NH₃", "length_ang": 2.071, "bond_order": 0.38, "charge": -0.77, "hydrogen_bonds_accepted": 0, "angle_from_the_leaving_atom": 89}, {"atoms": "Si2–N4", "group": "NH₂", "length_ang": 1.752, "bond_order": 0.78, "charge": -1.0, "hydrogen_bonds_accepted": 1, "angle_from_the_leaving_atom": 123}, {"atoms": "Si2–O9", "group": "OH₂", "length_ang": 1.833, "bond_order": 0.47, "charge": -0.78, "hydrogen_bonds_accepted": 0, "angle_from_the_leaving_atom": 91}]}, {"point": "saddle 2", "what": "Between the two ends of its descents, H23 moves from O9 to O8 and H25 moves from O8 to F7.", "unstable_mode_per_cm": "591i", "that_mode_mostly_changes": ["O9–H23", "O8–H23", "F7–H25"], "free_energy_at_25_C_kJ_per_mol": {"ωB97M-V": 14.5, "PBE0-D3(BJ)": 10.3, "r²SCAN-D4": 2.0, "LC-ωPBE-D3(BJ)": 8.6, "ωB97M-V in C-PCM": 18.2}, "energy_without_thermal_terms_by_ωB97M-V_kJ_per_mol": -42.1, "centre": "Si2", "centre's_charge": 1.66, "centre's_neighbours": [{"atoms": "Si2–N5", "group": "NH(Si), which leaves", "length_ang": 1.751, "bond_order": 0.74, "charge": -1.18, "hydrogen_bonds_accepted": 0}, {"atoms": "Si2–C1", "group": "CH₃", "length_ang": 1.882, "bond_order": 0.76, "charge": -0.92, "angle_from_the_leaving_atom": 116}, {"atoms": "Si2–N3", "group": "NH₂", "length_ang": 1.731, "bond_order": 0.82, "charge": -1.04, "hydrogen_bonds_accepted": 0, "angle_from_the_leaving_atom": 121}, {"atoms": "Si2–N4", "group": "NH₃", "length_ang": 2.092, "bond_order": 0.36, "charge": -0.77, "hydrogen_bonds_accepted": 0, "angle_from_the_leaving_atom": 87}, {"atoms": "Si2–O9", "group": "OH", "length_ang": 1.799, "bond_order": 0.5, "charge": -0.8, "hydrogen_bonds_accepted": 1, "angle_from_the_leaving_atom": 92}], "other_changing_bonds": [{"atoms": "F7–H25", "length_ang": 1.276, "bond_order": 0.3}, {"atoms": "O8–H23", "length_ang": 1.157, "bond_order": 0.47}, {"atoms": "O8–H25", "length_ang": 1.104, "bond_order": 0.54}, {"atoms": "O9–H23", "length_ang": 1.259, "bond_order": 0.37}]}, {"point": "intermediate 2", "what": "an adduct", "molecules": "Si₂CH₁₃N₃O + HF + 2 H₂O", "free_energy_at_25_C_kJ_per_mol": {"ωB97M-V": -0.6, "PBE0-D3(BJ)": -2.3, "r²SCAN-D4": -6.0, "LC-ωPBE-D3(BJ)": -3.5, "ωB97M-V in C-PCM": 0.6}, "energy_without_thermal_terms_by_ωB97M-V_kJ_per_mol": -69.3, "centre": "Si2", "centre's_charge": 1.66, "centre's_neighbours": [{"atoms": "Si2–N5", "group": "NH(Si), which leaves", "length_ang": 1.746, "bond_order": 0.76, "charge": -1.17, "hydrogen_bonds_accepted": 0}, {"atoms": "Si2–C1", "group": "CH₃", "length_ang": 1.878, "bond_order": 0.79, "charge": -0.91, "angle_from_the_leaving_atom": 119}, {"atoms": "Si2–N3", "group": "NH₃", "length_ang": 2.118, "bond_order": 0.35, "charge": -0.77, "hydrogen_bonds_accepted": 0, "angle_from_the_leaving_atom": 87}, {"atoms": "Si2–N4", "group": "NH₂", "length_ang": 1.763, "bond_order": 0.75, "charge": -0.99, "hydrogen_bonds_accepted": 1, "angle_from_the_leaving_atom": 119}, {"atoms": "Si2–O9", "group": "OH", "length_ang": 1.786, "bond_order": 0.53, "charge": -0.83, "hydrogen_bonds_accepted": 1, "angle_from_the_leaving_atom": 92}]}, {"point": "saddle 3", "what": "Between the two ends of its descents, H17 moves from O10 to N4 and H26 moves from F7 to O10.", "unstable_mode_per_cm": "831i", "that_mode_mostly_changes": ["N4–H17", "O10–H17", "F7–H26", "O10–H26"], "free_energy_at_25_C_kJ_per_mol": {"ωB97M-V": 3.2, "PBE0-D3(BJ)": -5.4, "r²SCAN-D4": -12.4, "LC-ωPBE-D3(BJ)": -5.7, "ωB97M-V in C-PCM": 10.7}, "energy_without_thermal_terms_by_ωB97M-V_kJ_per_mol": -56.9, "centre": "Si2", "centre's_charge": 1.68, "centre's_neighbours": [{"atoms": "Si2–N5", "group": "NH(Si), which leaves", "length_ang": 1.739, "bond_order": 0.78, "charge": -1.17, "hydrogen_bonds_accepted": 0}, {"atoms": "Si2–C1", "group": "CH₃", "length_ang": 1.876, "bond_order": 0.8, "charge": -0.9, "angle_from_the_leaving_atom": 122}, {"atoms": "Si2–N3", "group": "NH₃", "length_ang": 2.142, "bond_order": 0.34, "charge": -0.77, "hydrogen_bonds_accepted": 0, "angle_from_the_leaving_atom": 86}, {"atoms": "Si2–N4", "group": "NH₂", "length_ang": 1.799, "bond_order": 0.66, "charge": -0.91, "hydrogen_bonds_accepted": 1, "angle_from_the_leaving_atom": 117}, {"atoms": "Si2–O9", "group": "OH", "length_ang": 1.754, "bond_order": 0.57, "charge": -0.89, "hydrogen_bonds_accepted": 1, "angle_from_the_leaving_atom": 94}], "other_changing_bonds": [{"atoms": "N4–H17", "length_ang": 1.385, "bond_order": 0.35}, {"atoms": "F7–H26", "length_ang": 1.185, "bond_order": 0.37}, {"atoms": "O10–H17", "length_ang": 1.147, "bond_order": 0.5}, {"atoms": "O10–H26", "length_ang": 1.167, "bond_order": 0.47}]}, {"point": "intermediate 3", "what": "an adduct", "molecules": "Si₂CH₁₄N₃O⁺ + F⁻ + 2 H₂O", "free_energy_at_25_C_kJ_per_mol": {"ωB97M-V": -47.4, "PBE0-D3(BJ)": -47.2, "r²SCAN-D4": -53.8, "LC-ωPBE-D3(BJ)": -51.6, "ωB97M-V in C-PCM": -37.9}, "energy_without_thermal_terms_by_ωB97M-V_kJ_per_mol": -121.6, "centre": "Si2", "centre's_charge": 1.68, "centre's_neighbours": [{"atoms": "Si2–N5", "group": "NH(Si), which leaves", "length_ang": 1.741, "bond_order": 0.77, "charge": -1.18, "hydrogen_bonds_accepted": 0}, {"atoms": "Si2–C1", "group": "CH₃", "length_ang": 1.877, "bond_order": 0.78, "charge": -0.92, "angle_from_the_leaving_atom": 120}, {"atoms": "Si2–N3", "group": "NH₃", "length_ang": 1.997, "bond_order": 0.44, "charge": -0.77, "hydrogen_bonds_accepted": 0, "angle_from_the_leaving_atom": 92}, {"atoms": "Si2–N4", "group": "NH₃", "length_ang": 2.021, "bond_order": 0.41, "charge": -0.76, "hydrogen_bonds_accepted": 0, "angle_from_the_leaving_atom": 89}, {"atoms": "Si2–O9", "group": "OH", "length_ang": 1.658, "bond_order": 0.76, "charge": -0.94, "hydrogen_bonds_accepted": 0, "angle_from_the_leaving_atom": 121}]}, {"point": "saddle 4", "what": "Between the two ends of its descents, Si2–F7 forms.", "unstable_mode_per_cm": "123i", "that_mode_mostly_changes": ["Si2–F7"], "free_energy_at_25_C_kJ_per_mol": {"ωB97M-V": -10.9, "PBE0-D3(BJ)": -3.3, "r²SCAN-D4": -12.9, "LC-ωPBE-D3(BJ)": -10.2, "ωB97M-V in C-PCM": -2.6}, "energy_without_thermal_terms_by_ωB97M-V_kJ_per_mol": -80.9, "centre": "Si2", "centre's_charge": 1.67, "centre's_neighbours": [{"atoms": "Si2–N5", "group": "NH(Si), which leaves", "length_ang": 1.755, "bond_order": 0.71, "charge": -1.19, "hydrogen_bonds_accepted": 0}, {"atoms": "Si2–C1", "group": "CH₃", "length_ang": 1.895, "bond_order": 0.8, "charge": -0.88, "angle_from_the_leaving_atom": 106}, {"atoms": "Si2–N3", "group": "NH₃", "length_ang": 2.012, "bond_order": 0.41, "charge": -0.75, "hydrogen_bonds_accepted": 0, "angle_from_the_leaving_atom": 95}, {"atoms": "Si2–N4", "group": "NH₃", "length_ang": 2.009, "bond_order": 0.42, "charge": -0.75, "hydrogen_bonds_accepted": 0, "angle_from_the_leaving_atom": 95}, {"atoms": "Si2–F7", "group": "F", "length_ang": 2.375, "bond_order": 0.16, "charge": -0.67, "hydrogen_bonds_accepted": 2, "angle_from_the_leaving_atom": 173}, {"atoms": "Si2–O9", "group": "OH", "length_ang": 1.703, "bond_order": 0.67, "charge": -0.92, "hydrogen_bonds_accepted": 0, "angle_from_the_leaving_atom": 98}], "other_imaginary_modes_counted_as_real_per_cm": ["5i"]}, {"point": "intermediate 4", "what": "an adduct", "molecules": "Si₂CH₁₄N₃OF + 2 H₂O", "free_energy_at_25_C_kJ_per_mol": {"ωB97M-V": -42.8, "PBE0-D3(BJ)": -34.0, "r²SCAN-D4": -44.8, "LC-ωPBE-D3(BJ)": -42.6, "ωB97M-V in C-PCM": -37.2}, "energy_without_thermal_terms_by_ωB97M-V_kJ_per_mol": -116.1, "centre": "Si2", "centre's_charge": 1.68, "centre's_neighbours": [{"atoms": "Si2–N5", "group": "NH(Si), which leaves", "length_ang": 1.81, "bond_order": 0.64, "charge": -1.19, "hydrogen_bonds_accepted": 0}, {"atoms": "Si2–C1", "group": "CH₃", "length_ang": 1.917, "bond_order": 0.73, "charge": -0.9, "angle_from_the_leaving_atom": 95}, {"atoms": "Si2–N3", "group": "NH₃", "length_ang": 2.001, "bond_order": 0.42, "charge": -0.75, "hydrogen_bonds_accepted": 0, "angle_from_the_leaving_atom": 92}, {"atoms": "Si2–N4", "group": "NH₃", "length_ang": 1.999, "bond_order": 0.42, "charge": -0.75, "hydrogen_bonds_accepted": 0, "angle_from_the_leaving_atom": 92}, {"atoms": "Si2–F7", "group": "F", "length_ang": 1.759, "bond_order": 0.45, "charge": -0.65, "hydrogen_bonds_accepted": 0, "angle_from_the_leaving_atom": 87}, {"atoms": "Si2–O9", "group": "OH", "length_ang": 1.813, "bond_order": 0.52, "charge": -0.85, "hydrogen_bonds_accepted": 2, "angle_from_the_leaving_atom": 173}]}, {"point": "saddle 5", "what": "Between the two ends of its descents, H23 moves from O9 to N5.", "unstable_mode_per_cm": "992i", "that_mode_mostly_changes": ["O9–H23", "N5–H23"], "free_energy_at_25_C_kJ_per_mol": {"ωB97M-V": -5.6, "PBE0-D3(BJ)": -5.5, "r²SCAN-D4": -19.2, "LC-ωPBE-D3(BJ)": -9.8, "ωB97M-V in C-PCM": 4.3}, "energy_without_thermal_terms_by_ωB97M-V_kJ_per_mol": -78.0, "note": "By ωB97M-V, with the thermal terms, it lies under a neighbouring minimum, and so is no barrier from that side.", "centre": "Si2", "centre's_charge": 1.69, "centre's_neighbours": [{"atoms": "Si2–N5", "group": "NH₂(Si), which leaves", "length_ang": 1.943, "bond_order": 0.51, "charge": -1.03, "hydrogen_bonds_accepted": 0}, {"atoms": "Si2–C1", "group": "CH₃", "length_ang": 1.918, "bond_order": 0.74, "charge": -0.9, "angle_from_the_leaving_atom": 95}, {"atoms": "Si2–N3", "group": "NH₃", "length_ang": 1.995, "bond_order": 0.43, "charge": -0.77, "hydrogen_bonds_accepted": 0, "angle_from_the_leaving_atom": 86}, {"atoms": "Si2–N4", "group": "NH₃", "length_ang": 2.0, "bond_order": 0.43, "charge": -0.75, "hydrogen_bonds_accepted": 0, "angle_from_the_leaving_atom": 87}, {"atoms": "Si2–F7", "group": "F", "length_ang": 1.733, "bond_order": 0.47, "charge": -0.64, "hydrogen_bonds_accepted": 0, "angle_from_the_leaving_atom": 88}, {"atoms": "Si2–O8", "group": "OH", "length_ang": 1.758, "bond_order": 0.6, "charge": -0.96, "hydrogen_bonds_accepted": 0, "angle_from_the_leaving_atom": 169}], "other_changing_bonds": [{"atoms": "N5–H23", "length_ang": 1.253, "bond_order": 0.47}, {"atoms": "O9–H23", "length_ang": 1.269, "bond_order": 0.39}]}, {"point": "intermediate 5", "what": "an adduct", "molecules": "Si₂CH₁₅N₃OF⁺ + OH⁻ + H₂O", "free_energy_at_25_C_kJ_per_mol": {"ωB97M-V": 0.2, "PBE0-D3(BJ)": 3.3, "r²SCAN-D4": -9.0, "LC-ωPBE-D3(BJ)": -2.6, "ωB97M-V in C-PCM": 13.7}, "energy_without_thermal_terms_by_ωB97M-V_kJ_per_mol": -85.8, "centre": "Si2", "centre's_charge": 1.7, "centre's_neighbours": [{"atoms": "Si2–N5", "group": "NH₂(Si), which leaves", "length_ang": 1.987, "bond_order": 0.45, "charge": -0.95, "hydrogen_bonds_accepted": 0}, {"atoms": "Si2–C1", "group": "CH₃", "length_ang": 1.917, "bond_order": 0.75, "charge": -0.9, "angle_from_the_leaving_atom": 90}, {"atoms": "Si2–N3", "group": "NH₃", "length_ang": 1.964, "bond_order": 0.46, "charge": -0.78, "hydrogen_bonds_accepted": 0, "angle_from_the_leaving_atom": 91}, {"atoms": "Si2–N4", "group": "NH₃", "length_ang": 1.999, "bond_order": 0.43, "charge": -0.75, "hydrogen_bonds_accepted": 0, "angle_from_the_leaving_atom": 178}, {"atoms": "Si2–F7", "group": "F", "length_ang": 1.723, "bond_order": 0.48, "charge": -0.64, "hydrogen_bonds_accepted": 0, "angle_from_the_leaving_atom": 91}, {"atoms": "Si2–O8", "group": "OH", "length_ang": 1.752, "bond_order": 0.58, "charge": -0.9, "hydrogen_bonds_accepted": 1, "angle_from_the_leaving_atom": 90}]}, {"point": "saddle 6", "what": "Between the two ends of its descents, H25 moves from N4 to O10.", "unstable_mode_per_cm": "1017i", "that_mode_mostly_changes": ["N4–H25", "O10–H25"], "free_energy_at_25_C_kJ_per_mol": {"ωB97M-V": 1.9, "PBE0-D3(BJ)": 3.3, "r²SCAN-D4": -10.0, "LC-ωPBE-D3(BJ)": -1.6, "ωB97M-V in C-PCM": 11.9}, "energy_without_thermal_terms_by_ωB97M-V_kJ_per_mol": -75.9, "centre": "Si2", "centre's_charge": 1.69, "centre's_neighbours": [{"atoms": "Si2–N5", "group": "NH₂(Si), which leaves", "length_ang": 2.064, "bond_order": 0.38, "charge": -0.92, "hydrogen_bonds_accepted": 0}, {"atoms": "Si2–C1", "group": "CH₃", "length_ang": 1.922, "bond_order": 0.74, "charge": -0.9, "angle_from_the_leaving_atom": 89}, {"atoms": "Si2–N3", "group": "NH₃", "length_ang": 1.98, "bond_order": 0.44, "charge": -0.75, "hydrogen_bonds_accepted": 0, "angle_from_the_leaving_atom": 175}, {"atoms": "Si2–N4", "group": "NH₂", "length_ang": 1.877, "bond_order": 0.57, "charge": -0.87, "hydrogen_bonds_accepted": 1, "angle_from_the_leaving_atom": 88}, {"atoms": "Si2–F7", "group": "F", "length_ang": 1.738, "bond_order": 0.47, "charge": -0.67, "hydrogen_bonds_accepted": 0, "angle_from_the_leaving_atom": 87}, {"atoms": "Si2–O8", "group": "OH", "length_ang": 1.768, "bond_order": 0.56, "charge": -0.9, "hydrogen_bonds_accepted": 1, "angle_from_the_leaving_atom": 93}], "other_changing_bonds": [{"atoms": "N4–H25", "length_ang": 1.3, "bond_order": 0.43}, {"atoms": "O10–H25", "length_ang": 1.217, "bond_order": 0.43}]}, {"point": "intermediate 6", "what": "an adduct", "molecules": "Si₂CH₁₄N₃OF + 2 H₂O", "free_energy_at_25_C_kJ_per_mol": {"ωB97M-V": -10.9, "PBE0-D3(BJ)": -3.0, "r²SCAN-D4": -14.8, "LC-ωPBE-D3(BJ)": -9.6, "ωB97M-V in C-PCM": -0.8}, "energy_without_thermal_terms_by_ωB97M-V_kJ_per_mol": -90.4, "centre": "Si2", "centre's_charge": 1.68, "centre's_neighbours": [{"atoms": "Si2–N5", "group": "NH₂(Si), which leaves", "length_ang": 2.063, "bond_order": 0.38, "charge": -0.92, "hydrogen_bonds_accepted": 0}, {"atoms": "Si2–C1", "group": "CH₃", "length_ang": 1.925, "bond_order": 0.73, "charge": -0.9, "angle_from_the_leaving_atom": 92}, {"atoms": "Si2–N3", "group": "NH₂", "length_ang": 1.825, "bond_order": 0.64, "charge": -0.99, "hydrogen_bonds_accepted": 1, "angle_from_the_leaving_atom": 93}, {"atoms": "Si2–N4", "group": "NH₃", "length_ang": 1.995, "bond_order": 0.42, "charge": -0.74, "hydrogen_bonds_accepted": 0, "angle_from_the_leaving_atom": 173}, {"atoms": "Si2–F7", "group": "F", "length_ang": 1.77, "bond_order": 0.44, "charge": -0.65, "hydrogen_bonds_accepted": 0, "angle_from_the_leaving_atom": 86}, {"atoms": "Si2–O8", "group": "OH", "length_ang": 1.773, "bond_order": 0.56, "charge": -0.9, "hydrogen_bonds_accepted": 1, "angle_from_the_leaving_atom": 88}]}, {"point": "saddle 7", "what": "Between the two ends of its descents, Si2–N5 breaks.", "unstable_mode_per_cm": "74i", "that_mode_mostly_changes": ["Si2–N5"], "free_energy_at_25_C_kJ_per_mol": {"ωB97M-V": -4.0, "PBE0-D3(BJ)": 4.7, "r²SCAN-D4": -6.5, "LC-ωPBE-D3(BJ)": -0.3, "ωB97M-V in C-PCM": 5.1}, "energy_without_thermal_terms_by_ωB97M-V_kJ_per_mol": -84.3, "centre": "Si2", "centre's_charge": 1.7, "centre's_neighbours": [{"atoms": "Si2–N5", "group": "NH₂(Si), which leaves", "length_ang": 2.385, "bond_order": 0.22, "charge": -0.96, "hydrogen_bonds_accepted": 0}, {"atoms": "Si2–C1", "group": "CH₃", "length_ang": 1.912, "bond_order": 0.77, "charge": -0.89, "angle_from_the_leaving_atom": 83}, {"atoms": "Si2–N3", "group": "NH₃", "length_ang": 2.013, "bond_order": 0.41, "charge": -0.75, "hydrogen_bonds_accepted": 0, "angle_from_the_leaving_atom": 85}, {"atoms": "Si2–N4", "group": "NH₂", "length_ang": 1.803, "bond_order": 0.68, "charge": -0.99, "hydrogen_bonds_accepted": 1, "angle_from_the_leaving_atom": 178}, {"atoms": "Si2–F7", "group": "F", "length_ang": 1.729, "bond_order": 0.49, "charge": -0.65, "hydrogen_bonds_accepted": 0, "angle_from_the_leaving_atom": 82}, {"atoms": "Si2–O8", "group": "OH", "length_ang": 1.745, "bond_order": 0.6, "charge": -0.87, "hydrogen_bonds_accepted": 1, "angle_from_the_leaving_atom": 82}]}, {"point": "the products' complex", "molecules": "SiCH₉N₂OF + SiH₅N + 2 H₂O", "free_energy_at_25_C_kJ_per_mol": {"ωB97M-V": -67.4, "PBE0-D3(BJ)": -62.3, "r²SCAN-D4": -72.7, "LC-ωPBE-D3(BJ)": -63.9, "ωB97M-V in C-PCM": -62.7}, "energy_without_thermal_terms_by_ωB97M-V_kJ_per_mol": -137.4, "centre": "Si2", "centre's_charge": 1.76, "centre's_neighbours": [{"atoms": "Si2–N5", "group": "NH₂(Si), which leaves", "length_ang": 3.912, "bond_order": 0, "charge": -1.01, "hydrogen_bonds_accepted": 1}, {"atoms": "Si2–C1", "group": "CH₃", "length_ang": 1.875, "bond_order": 0.77, "charge": -0.93}, {"atoms": "Si2–N3", "group": "NH₃", "length_ang": 2.063, "bond_order": 0.37, "charge": -0.77, "hydrogen_bonds_accepted": 0}, {"atoms": "Si2–N4", "group": "NH₂", "length_ang": 1.755, "bond_order": 0.75, "charge": -1.0, "hydrogen_bonds_accepted": 1}, {"atoms": "Si2–F7", "group": "F", "length_ang": 1.72, "bond_order": 0.49, "charge": -0.65, "hydrogen_bonds_accepted": 0}, {"atoms": "Si2–O8", "group": "OH", "length_ang": 1.678, "bond_order": 0.71, "charge": -0.9, "hydrogen_bonds_accepted": 1}], "imaginary_modes_counted_as_real_per_cm": ["8i"]}], "another_path": {"mechanism": "associative: the centre takes a new group, and the bond breaks afterwards", "points": ["the reactants' complex", "saddle 1", "intermediate 1", "saddle 2", "intermediate 2", "saddle 3", "intermediate 3", "saddle 4", "intermediate 4", "saddle 5", "intermediate 5", {"point": "saddle 8", "what": "Between the two ends of its descents, Si2–N5 breaks and H25 moves from N4 to O9.", "unstable_mode_per_cm": "76i", "that_mode_mostly_changes": ["Si2–N5"], "free_energy_at_25_C_kJ_per_mol": {"ωB97M-V": 9.7, "PBE0-D3(BJ)": 13.7, "r²SCAN-D4": -0.4, "LC-ωPBE-D3(BJ)": 10.6, "ωB97M-V in C-PCM": 20.9}, "energy_without_thermal_terms_by_ωB97M-V_kJ_per_mol": -66.4, "centre": "Si2", "centre's_charge": 1.75, "centre's_neighbours": [{"atoms": "Si2–N5", "group": "NH₂(Si), which leaves", "length_ang": 2.752, "bond_order": 0.11, "charge": -1.02, "hydrogen_bonds_accepted": 0}, {"atoms": "Si2–C1", "group": "CH₃", "length_ang": 1.875, "bond_order": 0.78, "charge": -0.92, "angle_from_the_leaving_atom": 172}, {"atoms": "Si2–N3", "group": "NH₃", "length_ang": 1.946, "bond_order": 0.47, "charge": -0.77, "hydrogen_bonds_accepted": 0, "angle_from_the_leaving_atom": 80}, {"atoms": "Si2–N4", "group": "NH₃", "length_ang": 1.909, "bond_order": 0.53, "charge": -0.78, "hydrogen_bonds_accepted": 0, "angle_from_the_leaving_atom": 73}, {"atoms": "Si2–F7", "group": "F", "length_ang": 1.697, "bond_order": 0.53, "charge": -0.62, "hydrogen_bonds_accepted": 0, "angle_from_the_leaving_atom": 82}, {"atoms": "Si2–O8", "group": "OH", "length_ang": 1.699, "bond_order": 0.69, "charge": -0.92, "hydrogen_bonds_accepted": 0, "angle_from_the_leaving_atom": 79}], "other_changing_bonds": [{"atoms": "N4–H25", "length_ang": 1.074, "bond_order": 0.71}]}, "the products' complex"]}, "other_minima": [{"point": "intermediate 7", "what": "an adduct", "molecules": "Si₂CH₁₂N₃F + 3 H₂O", "free_energy_at_25_C_kJ_per_mol": {"ωB97M-V": -42.5, "PBE0-D3(BJ)": -38.8, "r²SCAN-D4": -44.6, "LC-ωPBE-D3(BJ)": -41.1, "ωB97M-V in C-PCM": -32.6}, "energy_without_thermal_terms_by_ωB97M-V_kJ_per_mol": -112.7, "centre": "Si2", "centre's_charge": 1.71, "centre's_neighbours": [{"atoms": "Si2–N5", "group": "NH(Si), which leaves", "length_ang": 1.741, "bond_order": 0.77, "charge": -1.18, "hydrogen_bonds_accepted": 0}, {"atoms": "Si2–C1", "group": "CH₃", "length_ang": 1.876, "bond_order": 0.78, "charge": -0.92, "angle_from_the_leaving_atom": 120}, {"atoms": "Si2–N3", "group": "NH₂", "length_ang": 1.758, "bond_order": 0.75, "charge": -0.99, "hydrogen_bonds_accepted": 1, "angle_from_the_leaving_atom": 120}, {"atoms": "Si2–N4", "group": "NH₃", "length_ang": 2.055, "bond_order": 0.39, "charge": -0.77, "hydrogen_bonds_accepted": 0, "angle_from_the_leaving_atom": 88}, {"atoms": "Si2–F7", "group": "F", "length_ang": 1.755, "bond_order": 0.44, "charge": -0.62, "hydrogen_bonds_accepted": 1, "angle_from_the_leaving_atom": 90}]}], "ways_into_side_wells": [{"from": "the reactants' complex", "to": "intermediate 7", "point": "saddle 9", "what": "Between the two ends of its descents, Si2–F7 forms.", "unstable_mode_per_cm": "108i", "that_mode_mostly_changes": ["Si2–F7"], "free_energy_at_25_C_kJ_per_mol": {"ωB97M-V": 5.8, "PBE0-D3(BJ)": 13.9, "r²SCAN-D4": 4.9, "LC-ωPBE-D3(BJ)": 9.0, "ωB97M-V in C-PCM": 15.7}, "energy_without_thermal_terms_by_ωB97M-V_kJ_per_mol": -60.5, "centre": "Si2", "centre's_charge": 1.67, "centre's_neighbours": [{"atoms": "Si2–N5", "group": "NH(Si), which leaves", "length_ang": 1.721, "bond_order": 0.81, "charge": -1.17, "hydrogen_bonds_accepted": 0}, {"atoms": "Si2–C1", "group": "CH₃", "length_ang": 1.88, "bond_order": 0.79, "charge": -0.92, "angle_from_the_leaving_atom": 103}, {"atoms": "Si2–N3", "group": "NH₂", "length_ang": 1.705, "bond_order": 0.87, "charge": -1.03, "hydrogen_bonds_accepted": 0, "angle_from_the_leaving_atom": 126}, {"atoms": "Si2–N4", "group": "NH₃", "length_ang": 1.874, "bond_order": 0.53, "charge": -0.77, "hydrogen_bonds_accepted": 0, "angle_from_the_leaving_atom": 111}, {"atoms": "Si2–F7", "group": "F", "length_ang": 2.239, "bond_order": 0.18, "charge": -0.65, "hydrogen_bonds_accepted": 2, "angle_from_the_leaving_atom": 78}]}], "net_reaction": {"about": "That bond's reaction with the neutral reagent, between separate molecules in the continuum with no explicit water, each at 1 mol/L but for water, which is pure. Against eight measured equilibria, ωB97M-V's net reactions are 28 kJ/mol (109%) too favourable for the four in which HF replaces a borate's OH, and 6 (47%) off on average for the rest. Against the NBS tables (Wagman et al., J. Phys. Chem. Ref. Data 11, Suppl. 2, 1982), ωB97M-V in SMD hydrates a lone HF 14 kJ/mol (43%) too weakly, and a water 4 kJ/mol (16%) too strongly, which by itself makes the side with HF too high.", "smiles": "C[Si](N)(N)N[SiH3] + F >> C[Si](N)(N)F + N[SiH3]", "free_energy_at_25_C_kJ_per_mol": {"ωB97M-V": -87.0, "PBE0-D3(BJ)": -81.7, "r²SCAN-D4": -90.6, "LC-ωPBE-D3(BJ)": -82.3, "CCSD(T)": -84.4, "ωB97M-V in C-PCM": -87.7}, "energy_without_thermal_terms_by_ωB97M-V_kJ_per_mol": -80.1}, "starts_in_the_search": 9693, "series": ["Si–NHSiH₃, with NH₂ or CH₃ on the centre, in which what changes is the number of CH₃ groups on the centre", "Si(CH₃)(NH₂)₂–NHSiH₃ with each etchant"], "structures_ang": {"the separate cluster": ["C -0.803 -0.212 -2.099", "Si 0.226 -0.008 -0.558", "N 0.788 1.567 -0.137", "N 1.670 -0.920 -0.812", "N -0.777 -0.439 0.795", "Si -0.579 0.009 2.448", "H -1.707 0.415 -2.049", "H -0.234 0.074 -2.998", "H -1.126 -1.260 -2.221", "H 0.125 2.284 0.151", "H 1.556 1.983 -0.659", "H 1.611 -1.806 -1.311", "H 2.357 -0.991 -0.062", "H -1.529 -1.103 0.607", "H 0.823 -0.178 2.911", "H -0.931 1.430 2.718", "H -1.470 -0.845 3.276"], "the reactants' complex": ["C 0.788 -2.416 -1.048", "Si -0.343 -1.243 -0.182", "N -0.586 0.141 -1.360", "N -1.960 -1.734 0.136", "N 0.324 -0.606 1.251", "Si 1.945 -0.570 1.869", "F -1.735 2.219 -0.192", "O 1.975 1.424 -1.334", "O 0.627 3.052 0.405", "O -3.195 0.651 1.343", "H 0.308 -2.777 -1.972", "H 1.009 -3.286 -0.411", "H 1.739 -1.932 -1.320", "H -1.130 0.950 -0.931", "H 0.341 0.546 -1.612", "H -2.087 -2.451 0.852", "H -2.557 -1.958 -0.663", "H -1.057 -0.132 -2.230", "H 2.423 0.823 2.052", "H 2.825 -1.273 0.910", "H 2.025 -1.247 3.190", "H -2.685 1.313 0.810", "H 1.570 2.092 -0.722", "H 2.303 1.937 -2.087", "H 0.672 4.003 0.228", "H -0.317 2.786 0.196", "H -2.869 -0.206 0.990", "H -0.354 -0.105 1.831"], "saddle 1": ["C 2.172 -1.400 0.339", "Si 0.384 -0.949 0.558", "N 0.250 -1.391 2.426", "N -0.950 -1.935 0.107", "N 0.074 0.734 0.670", "Si 1.205 2.039 0.745", "F -1.586 0.753 -2.534", "O -3.118 -0.054 -0.543", "O 0.399 -0.690 -1.844", "O -1.210 3.208 -1.784", "H 2.255 -2.474 0.107", "H 2.652 -0.838 -0.473", "H 2.735 -1.212 1.267", "H 0.475 -2.372 2.635", "H -0.691 -1.218 2.799", "H -0.987 -2.282 -0.849", "H -1.362 2.271 -2.093", "H -0.890 1.003 0.465", "H 0.533 3.234 1.308", "H 1.784 2.409 -0.575", "H 2.332 1.636 1.623", "H -2.506 -0.730 -0.179", "H -2.606 0.293 -1.319", "H 1.191 -0.206 -2.118", "H 0.891 -0.818 2.988", "H -0.374 -0.110 -2.135", "H -1.270 -2.654 0.754", "H -1.781 3.751 -2.346"], "intermediate 1": ["C -0.712 1.867 0.829", "Si -0.040 0.125 0.637", "N -0.227 -0.089 2.689", "N -1.180 -1.198 0.491", "N 1.678 -0.120 0.811", "Si 2.927 0.306 -0.301", "F -1.634 1.183 -2.434", "O -3.481 0.085 -0.711", "O 0.124 0.251 -1.185", "O 0.703 -2.096 -2.447", "H -0.744 2.422 -0.119", "H -1.732 1.846 1.246", "H -0.082 2.436 1.533", "H 0.102 -0.994 3.041", "H -1.202 0.004 2.990", "H -1.107 -1.781 -0.341", "H 1.610 -2.063 -2.790", "H 2.027 -0.391 1.729", "H 4.219 0.176 0.424", "H 2.818 1.704 -0.797", "H 2.998 -0.574 -1.498", "H -2.786 -0.382 -0.185", "H -2.949 0.540 -1.399", "H 0.356 -0.591 -1.651", "H 0.300 0.631 3.192", "H -0.755 0.740 -1.815", "H -1.381 -1.793 1.292", "H 0.149 -2.242 -3.229"], "saddle 2": ["C -1.244 1.813 -0.842", "Si 0.395 1.004 -0.393", "N 1.572 0.601 -1.596", "N 1.256 2.910 -0.404", "N 0.771 0.929 1.316", "Si 0.332 -0.328 2.407", "F -1.624 -3.934 -0.386", "O -2.435 -1.707 -0.211", "O -0.269 -0.669 -0.392", "O 0.872 -3.140 -0.660", "H -1.444 2.694 -0.210", "H -1.229 2.158 -1.890", "H -2.092 1.121 -0.732", "H 2.221 1.255 -2.020", "H 1.528 -0.274 -2.110", "H 0.806 3.535 0.271", "H 2.256 2.906 -0.181", "H 1.234 1.723 1.754", "H -1.132 -0.589 2.471", "H 0.765 0.104 3.765", "H 0.990 -1.633 2.131", "H 0.318 -1.457 -0.485", "H -1.435 -1.129 -0.282", "H -2.797 -1.559 0.677", "H -2.112 -2.761 -0.269", "H 1.370 -3.403 0.128", "H 1.161 3.359 -1.320", "H -0.035 -3.530 -0.537"], "intermediate 2": ["C -0.876 1.236 2.076", "Si -0.291 0.075 0.721", "N -0.149 -1.428 2.206", "N -1.419 -1.024 -0.070", "N 1.425 -0.143 0.486", "Si 2.503 0.950 -0.298", "F -1.962 3.072 -0.742", "O -0.088 0.226 -3.151", "O -0.394 1.276 -0.597", "O -0.003 -2.306 -2.084", "H -0.949 2.278 1.733", "H -1.871 0.931 2.442", "H -0.189 1.210 2.937", "H 0.143 -2.340 1.839", "H -1.042 -1.579 2.684", "H -2.103 -0.573 -0.678", "H -0.525 -1.931 -1.312", "H 1.897 -0.886 0.998", "H 3.885 0.492 0.014", "H 2.374 2.353 0.180", "H 2.375 0.984 -1.778", "H -0.003 -0.725 -2.892", "H 0.799 0.484 -3.443", "H -0.279 0.923 -1.513", "H 0.527 -1.174 2.932", "H -1.285 2.285 -0.662", "H -1.900 -1.729 0.486", "H -0.599 -2.937 -2.513"], "saddle 3": ["C -1.176 1.440 2.161", "Si -0.336 0.416 0.833", "N 0.179 -0.952 2.398", "N -1.187 -1.009 0.138", "N 1.373 0.530 0.537", "Si 2.105 1.299 -0.826", "F 0.016 -1.750 -3.489", "O -1.393 0.548 -3.132", "O -0.762 1.367 -0.578", "O 0.395 -2.403 -1.262", "H -1.473 2.433 1.790", "H -2.088 0.927 2.511", "H -0.523 1.581 3.037", "H 0.803 -0.514 3.081", "H 0.657 -1.794 2.062", "H -1.926 -0.737 -0.514", "H -0.304 -1.768 -0.612", "H 2.029 0.079 1.171", "H 3.577 1.153 -0.651", "H 1.811 2.753 -0.922", "H 1.752 0.687 -2.132", "H -1.150 0.843 -2.223", "H -0.874 -0.275 -3.276", "H -0.799 2.324 -0.444", "H -0.640 -1.270 2.925", "H 0.232 -2.085 -2.373", "H -1.602 -1.658 0.808", "H 1.304 -2.166 -1.016"], "intermediate 3": ["C 1.796 1.291 0.917", "Si 0.948 -0.168 0.095", "N -0.829 0.676 0.437", "N 2.719 -1.036 -0.347", "N 0.522 -1.567 1.040", "Si -0.824 -1.994 2.037", "F -1.371 0.810 -2.757", "O -3.021 -0.500 -1.255", "O 0.702 -0.144 -1.545", "O -1.083 3.020 -1.440", "H 1.630 2.203 0.319", "H 2.881 1.165 1.045", "H 1.357 1.471 1.912", "H -1.013 0.861 1.428", "H -0.866 1.596 -0.032", "H 3.293 -1.242 0.477", "H 2.614 -1.913 -0.867", "H 1.228 -2.303 1.050", "H -2.072 -2.231 1.263", "H -1.138 -0.929 3.027", "H -0.472 -3.240 2.760", "H -1.252 2.224 -2.020", "H -2.432 -0.034 -1.913", "H -2.890 -1.445 -1.423", "H -1.638 0.155 0.059", "H -0.121 0.229 -1.968", "H 3.274 -0.415 -0.942", "H -1.942 3.459 -1.355"], "saddle 4": ["C 0.493 0.275 1.771", "Si 0.365 0.123 -0.113", "N 0.926 -1.804 0.031", "N -0.532 1.918 -0.208", "N 1.900 0.686 -0.753", "Si 2.391 0.812 -2.391", "F -1.801 -0.653 0.475", "O -1.649 -3.138 1.129", "O -0.373 -0.266 -1.598", "O -3.240 1.344 1.234", "H 1.532 0.542 2.035", "H -0.166 1.050 2.189", "H 0.256 -0.669 2.283", "H 0.176 -2.413 0.384", "H 1.212 -2.171 -0.880", "H -1.490 1.909 0.164", "H -0.583 2.256 -1.172", "H 2.594 0.971 -0.065", "H 3.775 1.356 -2.422", "H 1.528 1.721 -3.197", "H 2.403 -0.493 -3.111", "H -2.757 0.515 0.961", "H -1.784 -2.168 0.938", "H -1.581 -3.198 2.093", "H 1.724 -1.919 0.663", "H -1.277 -0.577 -1.443", "H -0.014 2.620 0.328", "H -4.031 1.371 0.677"], "intermediate 4": ["C 0.648 1.178 1.037", "Si -0.096 -0.285 0.045", "N -1.970 0.380 0.277", "N 1.707 -1.017 -0.414", "N -0.250 -1.389 1.471", "Si -0.877 -2.974 1.495", "F -0.773 -1.590 -0.919", "O -1.264 3.051 -1.467", "O -0.035 0.650 -1.507", "O 2.391 1.602 -2.196", "H 0.894 2.051 0.413", "H 1.574 0.873 1.554", "H -0.049 1.520 1.822", "H -2.232 0.391 1.265", "H -2.106 1.327 -0.091", "H 2.210 -1.301 0.430", "H 1.632 -1.847 -1.008", "H 0.057 -1.017 2.367", "H -0.820 -3.486 2.897", "H -0.124 -3.957 0.660", "H -2.302 -3.091 1.065", "H 1.473 1.301 -1.963", "H -0.785 3.576 -0.810", "H -0.767 2.191 -1.509", "H -2.642 -0.226 -0.201", "H -0.383 0.139 -2.251", "H 2.295 -0.342 -0.914", "H 2.594 2.293 -1.548"], "saddle 5": ["C -1.175 -1.692 -1.619", "Si -0.301 -1.071 -0.028", "N 1.334 -0.558 -1.049", "N 0.686 -0.475 1.606", "N -0.857 0.780 -0.237", "Si -2.476 1.203 0.316", "F -1.658 -1.290 1.027", "O 0.420 -2.620 0.385", "O 0.747 2.337 0.925", "O 3.105 1.568 0.086", "H -1.624 -0.887 -2.222", "H -0.477 -2.238 -2.278", "H -1.986 -2.394 -1.363", "H 1.092 -0.154 -1.958", "H 1.874 -1.405 -1.247", "H 0.205 -0.847 2.428", "H 0.753 0.544 1.725", "H 0.083 -3.335 -0.170", "H -2.516 1.218 1.794", "H -2.754 2.586 -0.160", "H -3.538 0.328 -0.231", "H 0.453 3.255 0.843", "H -0.078 1.594 0.310", "H 2.239 1.948 0.438", "H 1.638 -0.847 1.639", "H 1.984 0.112 -0.604", "H -0.782 1.024 -1.230", "H 3.610 1.319 0.874"], "intermediate 5": ["C 0.718 1.108 -1.973", "Si -0.415 0.622 -0.504", "N -0.511 -1.237 -1.129", "N -2.049 1.033 -1.578", "N 1.181 0.214 0.607", "Si 1.370 1.013 2.192", "F -0.493 2.218 0.141", "O -1.453 0.051 0.787", "O 1.211 -2.504 0.626", "O -0.741 -2.132 2.366", "H 1.268 2.036 -1.751", "H 1.469 0.326 -2.180", "H 0.164 1.272 -2.913", "H -0.322 -1.331 -2.130", "H -1.429 -1.655 -0.953", "H -2.052 2.020 -1.851", "H -2.123 0.495 -2.447", "H -1.726 0.764 1.380", "H 2.334 0.221 2.993", "H 1.919 2.367 1.962", "H 0.079 1.081 2.901", "H 2.101 -2.876 0.691", "H 2.004 0.452 0.042", "H -1.084 -1.352 1.874", "H -2.912 0.868 -1.051", "H 0.187 -1.836 -0.623", "H 1.251 -0.853 0.709", "H 0.053 -2.384 1.810"], "saddle 6": ["C -0.496 -0.377 -2.343", "Si -0.141 0.347 -0.598", "N 1.764 0.658 -1.038", "N 0.119 1.041 1.126", "N -2.153 0.216 -0.157", "Si -2.704 -1.281 0.662", "F -0.444 1.982 -1.102", "O 0.200 -1.229 0.127", "O 2.451 -1.391 1.735", "O 2.552 1.353 1.673", "H -0.911 0.378 -3.030", "H 0.417 -0.780 -2.814", "H -1.216 -1.212 -2.300", "H 1.853 1.263 -1.858", "H 2.242 -0.219 -1.262", "H -0.233 0.414 1.852", "H -0.365 1.932 1.253", "H 0.202 -1.951 -0.514", "H -2.056 -1.356 1.984", "H -4.173 -1.181 0.843", "H -2.399 -2.437 -0.201", "H 2.613 -0.419 1.826", "H -2.412 1.039 0.399", "H 2.648 1.947 2.432", "H 1.361 1.247 1.449", "H 2.295 1.097 -0.273", "H -2.656 0.339 -1.043", "H 1.643 -1.418 1.171"], "intermediate 6": ["C 1.427 1.296 -0.925", "Si 0.065 0.052 -0.372", "N 0.435 0.214 1.408", "N -1.270 1.535 -0.369", "N 1.336 -1.559 -0.584", "Si 1.548 -2.220 -2.234", "F -0.396 -0.247 -2.055", "O -1.213 -1.095 0.068", "O -2.974 -0.333 2.024", "O -1.249 1.795 2.810", "H 2.428 0.839 -0.999", "H 1.204 1.744 -1.907", "H 1.513 2.126 -0.201", "H 1.392 0.515 1.594", "H -0.562 1.239 2.295", "H -0.922 2.365 0.117", "H -1.495 1.821 -1.325", "H -1.691 -1.412 -0.709", "H 2.008 -1.146 -3.132", "H 2.597 -3.270 -2.169", "H 0.283 -2.841 -2.667", "H -2.359 -0.659 1.319", "H 2.241 -1.289 -0.185", "H -0.966 1.753 3.736", "H -2.151 1.275 0.081", "H 0.291 -0.647 1.937", "H 0.973 -2.285 0.043", "H -2.491 0.433 2.402"], "saddle 7": ["C 1.635 1.546 -0.861", "Si 0.079 0.452 -0.673", "N 0.610 0.123 1.241", "N -1.125 1.725 -0.251", "N 1.626 -1.294 -1.169", "Si 1.068 -2.939 -0.878", "F -0.227 0.347 -2.371", "O -0.997 -0.895 -0.405", "O -2.720 -0.784 1.752", "O -1.859 1.858 2.359", "H 2.527 1.136 -0.361", "H 1.891 1.703 -1.920", "H 1.449 2.539 -0.416", "H 1.472 -0.421 1.334", "H 0.782 1.014 1.713", "H -1.559 1.877 1.385", "H -0.873 2.650 -0.601", "H -1.460 -1.143 -1.217", "H -0.080 -3.228 -1.761", "H 2.142 -3.923 -1.187", "H 0.724 -3.085 0.553", "H -2.152 -0.868 0.949", "H 1.781 -1.097 -2.161", "H -2.568 2.515 2.417", "H -2.053 1.518 -0.624", "H -0.108 -0.364 1.783", "H 2.512 -1.084 -0.701", "H -2.519 0.122 2.072"], "the products' complex": ["C 2.341 0.950 -0.921", "Si 0.710 0.709 -0.027", "N 1.758 0.403 1.723", "N -0.089 2.030 0.809", "N -1.464 -2.103 -1.660", "Si -1.016 -1.633 -3.280", "F -0.300 0.922 -1.403", "O 0.187 -0.865 0.223", "O -1.127 -1.431 2.594", "O -2.209 1.157 2.428", "H 2.199 1.203 -1.982", "H 2.931 1.755 -0.453", "H 2.948 0.031 -0.869", "H 2.381 -0.404 1.632", "H 2.343 1.197 1.997", "H -1.459 1.478 1.849", "H -0.559 2.699 0.200", "H -0.423 -1.231 -0.476", "H 0.453 -1.442 -3.344", "H -1.376 -2.656 -4.301", "H -1.722 -0.376 -3.610", "H -0.617 -1.323 1.758", "H -1.278 -3.077 -1.411", "H -2.170 1.717 3.219", "H 0.432 2.544 1.518", "H 1.136 0.200 2.511", "H -2.429 -1.893 -1.397", "H -1.578 -0.562 2.674"], "saddle 8": ["C -1.222 -1.185 -2.363", "Si -0.602 -0.989 -0.605", "N 1.235 -0.555 -1.075", "N -0.887 0.886 -0.386", "N 0.381 -0.331 1.881", "Si -0.847 -0.398 3.102", "F -2.027 -1.223 0.288", "O 0.031 -2.479 -0.093", "O 1.179 2.228 0.737", "O 1.845 2.257 -1.744", "H -2.320 -1.103 -2.411", "H -0.803 -0.412 -3.029", "H -0.939 -2.166 -2.775", "H 1.578 -1.251 -1.745", "H 1.860 -0.615 -0.266", "H -1.748 1.056 0.139", "H -1.026 1.323 -1.304", "H -0.588 -2.992 0.444", "H -1.390 -1.776 3.172", "H -0.371 -0.040 4.470", "H -1.917 0.565 2.743", "H 0.918 3.087 1.101", "H 1.132 -1.015 1.982", "H 1.639 2.339 -0.739", "H -0.107 1.447 0.094", "H 1.400 0.379 -1.495", "H 0.791 0.602 1.699", "H 2.804 2.362 -1.823"], "intermediate 7": ["C -0.101 -1.482 -2.629", "Si 0.041 -0.758 -0.904", "N -1.227 -1.038 0.281", "N 0.868 -2.527 -0.264", "N 1.511 0.041 -0.423", "Si 1.858 1.728 -0.533", "F -0.660 0.798 -1.315", "O -0.988 2.575 2.569", "O -2.361 2.434 0.125", "O -0.318 -0.067 2.721", "H -0.773 -2.357 -2.627", "H 0.882 -1.826 -2.989", "H -0.495 -0.753 -3.353", "H -1.484 -2.000 0.499", "H -2.081 -0.498 0.143", "H 0.248 -3.325 -0.432", "H 1.083 -2.529 0.738", "H -0.167 3.042 2.351", "H 3.263 1.908 -0.076", "H 0.999 2.580 0.329", "H 1.764 2.266 -1.916", "H -1.771 1.861 -0.403", "H 2.273 -0.518 -0.045", "H -0.840 -0.515 3.404", "H 1.744 -2.738 -0.753", "H -0.650 -0.441 1.850", "H -1.900 2.514 0.991", "H -0.718 1.625 2.661"], "saddle 9": ["C 0.421 2.350 1.799", "Si 0.131 1.131 0.398", "N 1.671 1.035 -0.327", "N -0.239 -0.382 1.440", "N -1.296 1.725 -0.358", "Si -2.060 1.262 -1.838", "F -0.263 -0.457 -1.130", "O 1.918 -2.275 1.227", "O -1.928 -2.364 -0.350", "O 1.538 -2.313 -1.489", "H -0.481 2.464 2.424", "H 0.682 3.346 1.406", "H 1.244 2.021 2.455", "H 1.868 0.539 -1.188", "H 2.390 1.709 -0.079", "H -0.401 -0.139 2.423", "H -1.063 -0.903 1.114", "H -1.652 2.587 0.055", "H -1.169 1.241 -3.025", "H -2.836 0.000 -1.791", "H -3.062 2.341 -2.096", "H 1.692 -3.147 1.583", "H -1.355 -3.119 -0.151", "H 1.860 -2.374 0.244", "H 0.553 -1.063 1.420", "H -1.324 -1.690 -0.747", "H 2.284 -1.950 -1.989", "H 0.875 -1.574 -1.431"]}, "run_times": ["search by a learned potential (OrbMol-v2) plus a model of solvation (28 atoms): 766 s on 32 vCPUs (AMD EPYC).", "convergence of saddles, with the descents to their ends, by B3LYP-D4 in C-PCM water, in PySCF, 10 runs (28 atoms): 370 to 1,110 s each on 8 vCPUs (AMD EPYC, Intel Xeon).", "relaxation of the lowest candidates by B3LYP-D4 in C-PCM water, in PySCF, 10 runs (28 atoms): 62 to 463 s each on 8 vCPUs (AMD EPYC, Intel Xeon).", "vibrations by B3LYP-D4 in C-PCM water, in PySCF, 19 runs (17 to 28 atoms): 150 to 1,160 s each on 16 vCPUs (AMD EPYC, Intel Xeon).", "def2-TZVPD single points in PySCF, in four functionals in SMD water, and in ωB97M-V also in C-PCM and a vacuum, 26 runs (2 to 28 atoms): 11 to 1,294 s each on 4 vCPUs (AMD EPYC, Intel Xeon).", "search by a learned potential (OrbMol-v2) plus a model of solvation, 4 runs (11 to 17 atoms): 125 to 238 s each on 16 vCPUs (AMD EPYC).", "relaxation of the lowest candidates by B3LYP-D4 in C-PCM water, in PySCF, 9 runs (2 to 17 atoms): 12 to 327 s each on 4 vCPUs (AMD EPYC, Intel Xeon).", "vibrations by B3LYP-D4 in C-PCM water, in PySCF, 5 runs (2 to 12 atoms): 7 to 196 s each on 4 vCPUs (AMD EPYC, Intel Xeon).", "search by a learned potential (OrbMol-v2) plus a model of solvation, 2 runs (2 to 7 atoms): 11 to 22 s each on 4 vCPUs (AMD EPYC)."]}